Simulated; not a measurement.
{"formula": "TmPtGa", "space_group": "Pnma", "property": "electric field gradients and quadrupole couplings", "method": {"name": "r²SCAN", "program": "our DFT code", "known_error": "These runs use's own PAW data, which differ from the ground state's."}, "notes": ["The gradients are for atoms at rest. Vzz is the tensor's principal value of largest size. A coupling is the size of eQVzz/h, for the isotope's tabulated quadrupole moment Q (Stone, IAEA, INDC(NDS)-0833, 2021).", "Spin–orbit coupling is left out, which can move the gradients at and beside Pt. In our tests it moved some heavy elements' by next to nothing, and Bi's in Bi₂Se₃ by over half.", "We haven't compared a gradient at Pt with measurement, so the known error doesn't cover it.", "In our tests on five metals of lanthanides with 4f in the core, each relaxed in both codes, our DFT code's and VASP's gradients at atoms other than the lanthanide and Pt differed by up to a quarter, and small ones and their asymmetries by more.", "Any hyperfine field from the 4f moments of Tm is left out.", "The remaining notes are on the crystal's structure and ground state.", "Tm is calculated as trivalent, with its 4f electrons held in the core, so their moment and levels are left out. Its PAW file is pslibrary's, regenerated with an added f projector that was set by agreement with VASP.", "The ground state's values with spin–orbit coupling are our DFT code's without it, plus the changes that VASP finds in r²SCAN, since our DFT code can't add it with our PAW files that hold 4f electrons in the core."], "caution": "Some of these results are doubtful; see the notes after them.", "structure": {"cell": {"a": 6.767, "b": 4.378, "c": 7.589}, "sites": [["Tm", "4c", 0.014, 0.25, 0.1995], ["Pt", "4c", 0.2741, 0.25, 0.9023], ["Ga", "4c", 0.1738, 0.25, 0.5755]], "relaxed_in": "r²SCAN", "starting_structure": "a calculated one from the Materials Project"}, "values": {"sites": {"Tm": {"Vzz_1e21_V_per_m2": null}, "Pt": {"Vzz_1e21_V_per_m2": 30.1, "asymmetry": 0.35, "Vzz_axis": "at 87° to its shortest bond (to Ga)"}, "Ga": {"Vzz_1e21_V_per_m2": 8.57, "asymmetry": 0.16, "isotope": "69Ga", "quadrupole_coupling_size_MHz": 35.4, "highest_NQR_line_MHz": 17.8}}}, "ground_state": {"method": "r²SCAN", "program": "our DFT code", "energy_above_hull_meV_per_atom": 0, "magnetic_order_without_4f_moments": "none"}, "notes_on_the_results": {"notes": ["In 10²¹ V/m², Vzz comes out as +6.36 (asymmetry 0.24) at Tm. That isn't given as a value, since the 4f electrons are frozen as a round shell, which leaves out their own gradient.", "By Löwdin's projections in our DFT code, Pt's d orbitals hold 8.95 electrons, and dxy + dx²−y² − (dxz + dyz)/2 − dz² is −0.03, with z along the axis of Vzz. These counts move charge from anions to cations, so they compare only between sites with like neighbours, and to about 0.03 electron. A positive imbalance makes Vzz more positive, but uneven p orbitals, which aren't counted, often outweigh it.", "The gradient at Pt is what is left of large parts that cancel.", "At Ga, a coarser mesh of k-points may change the gradient by up to a quarter, or by 0.04 × 10²¹ V/m² where it is small.", "The remaining notes are on the crystal's structure and ground state.", "Learned potentials relaxed some other structures of this formula and put them higher, and DFT didn't calculate them, so one may still be lower."]}, "run_times": {"this_property": ["Our DFT code, r²SCAN single point with electric field gradients (12 atoms, 840 k-points): 2.3 min on 4 vCPUs (Intel Xeon).", "Our DFT code, r²SCAN single point with electric field gradients on a coarser k-mesh as a check (12 atoms, 400 k-points): 3.5 min on 4 vCPUs (Intel Xeon).", "Our DFT code, r²SCAN single point (12 atoms, 400 k-points): 14 s on 16 vCPUs (AMD EPYC).", "Together these used 27 vCPU-minutes."]}}